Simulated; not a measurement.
{"subject": "A step of wet etching: the Si–N bond of SiF₃–NHSiH₃, attacked in water by HF, with 4 further water molecules", "context": "The cluster is a free molecule that stands for one site of silicon nitride, with no lattice to hold it. The etchant is met in dilute HF. Clusters and etchants are crossed systematically, so this needn't be a workable etch, and one step's rate isn't a film's etch rate.", "cluster_smiles": "F[Si:1](F)(F)[NH:2][SiH3]", "etchant_smiles": "[FH:3]", "numbered_atoms": "1 is the centre, 2 leaves it, and 3 or an atom like it attacks. Protons on N, O, S and halogens are free to move, so the names are of the starting forms.", "total_charge": 0, "method": {"search": "A learned potential (OrbMol-v2), with a correction for the solvent that we fitted to DFT, searched at random for the complexes, intermediates and saddles, with protons passing directly or by way of the other molecules. It kept only paths on which the named etchant breaks the named bond, though a water may bind the centre too, and which leave the cluster's other bonds whole. So an attack by another of the molecules, on another bond or on a capping group may be faster. Most of that search ran on a quicker network that we taught to copy the potential, which then refined the lowest. All structures are closed shells, so no path by way of radicals, or of the solid's own electrons and holes, was searched.", "structures_and_vibrations": "B3LYP-D4 in PySCF, in a C-PCM continuum of water with SMD's radii (but at least 2 Å for metals), then converged the lowest candidates, followed each saddle downhill to both its ends by relaxations in short steps, and gave the vibrations, by differences of its forces. Its basis is def2-SVP on H to F, and def2-TZVP on heavier atoms without the main groups' f functions, with diffuse functions on N, chalcogens and halogens. Every structure, vibration and energy here is from DFT or beyond. ", "energies": "Final energies are single points by PySCF, in the def2-TZVPD basis with density fitting, in SMD's continuum of water at 25 °C, with SMD18's radii for Br and I and at least 2 Å for each metal. Elements past Kr have def2's scalar-relativistic core potentials, and there is no other relativity, no spin–orbit coupling and no counterpoise correction. The second continuum is C-PCM, with 1.2 times the van der Waals radii (1.32 Å for H, and at least 2.4 Å for metals) and no surface tensions. The values in a vacuum are on the same structures. There most ions with two or more negative charges don't bind their last electrons, which only the basis holds in. CCSD(T) is a composite estimate of its basis limit in a vacuum, with ωB97M-V's solvation energy added: Hartree–Fock in quadruple zeta, MP2's correlation extrapolated from triple and quadruple zeta (both by PySCF), and Psi4's DLPNO-CCSD(T) less its local MP2 in triple zeta, with its normal cut-offs, but for a tight one on pairs and looser ones on triples. The bases are jun-cc-pV(n+d)Z for H, B to F and Al to Cl, cc-pwCVnZ for the d block, and aug-cc-pwCVnZ less its highest diffuse shell for the heavier p block, with core potentials from Cu on. The d block's outer cores and the heavier p block's d shells are correlated, and other cores are frozen. On 14 small reactions of ours, the local approximation was 0.014 eV (0.6% of their mean size) from canonical CCSD(T) on average, and at most 0.04 eV (3%), and bound every complex a little too weakly.", "charges_and_bond_orders": "Charges, Wiberg's bond orders (both in intrinsic atomic orbitals) and frontier levels are ωB97M-V's in SMD. Atoms are numbered by their lines in that point's own structure, and angles are in degrees.", "free_energies": "A free energy adds to each method's energy the zero-point and thermal terms of a rigid rotor and harmonic oscillator, with Grimme's free-rotor entropy for soft modes, at 1 mol/L. Each state is the lowest arrangement that was found for it, with no symmetry number or entropy of conformers, so values are for one bond. Changes of conformer and of hydrogen bonds, the moves of protons away from an intermediate's centre or within the reactants' and products' complexes, and a metal's uptake of water are all taken to be fast.", "barriers_and_rates": "The barrier is the largest rise in free energy along the path, from the separate reactants, their complex, or any intermediate that is reached before that rise's top. B3LYP-D4, with estimated thermal terms, judges which minima off the path are so reached. But where such a minimum seemed deep enough to raise the barrier, and its way in lay within about 30 kJ/mol of that top, ωB97M-V at 25 °C settles it for all methods. Every method's barrier is along the path that is lowest by ωB97M-V, which needn't be its own lowest. Rates are Eyring's, with no tunnelling or recrossing. The continuum is that of pure water at 25 °C at every temperature, which is a rough stand-in for a hot or concentrated bath, and its own entropy is counted in the energy. Bringing molecules together costs a gas's entropy here, so a barrier from the separate reactants probably grows too fast with temperature, by roughly 15 kJ/mol in 100 K, and these rates give no reliable activation energy."}, "known_errors": "These calculations missed their check against measurements, in every method. On 31 measured rates of molecules in water, ωB97M-V's barriers are 13 kJ/mol (17%) off on average, which is over a hundredfold in rate. It orders 49 of 53 clearly different pairs of molecules' rates rightly, but its differences are about as far off as the measured ones are large. Against 19 etch rates of Si, Ge and their compounds, each taken as one site's barrier, it's 27 kJ/mol (30%) off, and orders only 16 of 21 clear pairs rightly, so it doesn't predict selectivities. Its 22 activation energies are 30 kJ/mol (51%) too low on average. No molecule tested an oxidation, fluoride's attack on Si, or any bond of Si or Ge but Si–O, and nothing tested HfO₂, ZrO₂, a low-k film or any III–V compound but AlN. For Si–N bonds, ωB97M-V's barriers are 38 kJ/mol (40%) too low on average against six etch rates of silicon nitride, and they wrongly make it faster than silica in dilute HF. In our own tests, three new searches in place of the one, with an earlier and less thorough way of following them up, moved 102 barriers by 4 kJ/mol (6%) on average, 13 of them by over 10, and by at most 26. Converging and vibrating the structures again in a triple-zeta basis on every atom moved 21 smaller cases' barriers by 1.2 kJ/mol (1.4%) on average, and by at most 4. The forces leave out the grid's response. Adding it, on a finer grid, moved 34 structures' free energies by 0.3 kJ/mol on average (0.4% of a typical barrier), and by at most 3.", "separate_reactants": {"about": "The zero of every level is the cluster alone at 1 mol/L, and the etchant together with its waters at 1 mol/L, each in the continuum.", "cluster": {"centre": "Si2", "centre's_charge": 2.09, "centre's_neighbours": [{"atoms": "Si2–N5", "group": "NH(Si), which leaves", "length_ang": 1.665, "bond_order": 0.86, "charge": -1.22, "hydrogen_bonds_accepted": 0}, {"atoms": "Si2–F1", "group": "F", "length_ang": 1.595, "bond_order": 0.65, "charge": -0.57, "hydrogen_bonds_accepted": 0, "angle_from_the_leaving_atom": 115}, {"atoms": "Si2–F3", "group": "F", "length_ang": 1.59, "bond_order": 0.65, "charge": -0.57, "hydrogen_bonds_accepted": 0, "angle_from_the_leaving_atom": 111}, {"atoms": "Si2–F4", "group": "F", "length_ang": 1.592, "bond_order": 0.65, "charge": -0.57, "hydrogen_bonds_accepted": 0, "angle_from_the_leaving_atom": 113}], "highest_filled_eV": -10.574, "lowest_empty_eV": 0.729, "imaginary_modes_counted_as_real_per_cm": ["52i"]}, "etchant_with_its_waters": {"molecules": "HF + 4 H₂O", "highest_filled_eV": -11.544, "imaginary_modes_counted_as_real_per_cm": ["13i"]}}, "mechanism": "associative: the centre takes a new group, and the bond breaks afterwards", "lowest_path_found": [{"point": "the reactants' complex", "molecules": "Si₂H₄NF₃ + HF + 4 H₂O", "free_energy_at_25_C_kJ_per_mol": {"ωB97M-V": 29.2, "PBE0-D3(BJ)": 27.5, "r²SCAN-D4": 25.9, "LC-ωPBE-D3(BJ)": 29.7, "CCSD(T)": 32.7, "ωB97M-V in C-PCM": 33.0}, "energy_without_thermal_terms_by_ωB97M-V_kJ_per_mol": -24.2, "centre": "Si2", "centre's_charge": 2.07, "centre's_neighbours": [{"atoms": "Si2–N5", "group": "NH(Si), which leaves", "length_ang": 1.661, "bond_order": 0.87, "charge": -1.23, "hydrogen_bonds_accepted": 0}, {"atoms": "Si2–F1", "group": "F", "length_ang": 1.591, "bond_order": 0.66, "charge": -0.57, "hydrogen_bonds_accepted": 0, "angle_from_the_leaving_atom": 111}, {"atoms": "Si2–F3", "group": "F", "length_ang": 1.597, "bond_order": 0.64, "charge": -0.57, "hydrogen_bonds_accepted": 0, "angle_from_the_leaving_atom": 116}, {"atoms": "Si2–F4", "group": "F", "length_ang": 1.596, "bond_order": 0.65, "charge": -0.57, "hydrogen_bonds_accepted": 0, "angle_from_the_leaving_atom": 113}], "imaginary_modes_counted_as_real_per_cm": ["29i"]}, {"point": "saddle 1", "what": "Between the two ends of its descents, Si2–F7 forms and H22 moves from F7 to O10.", "unstable_mode_per_cm": "108i", "that_mode_mostly_changes": ["Si2–F7", "O10–H22", "F7–H22"], "free_energy_at_25_C_kJ_per_mol": {"ωB97M-V": 29.2, "PBE0-D3(BJ)": 33.3, "r²SCAN-D4": 25.0, "LC-ωPBE-D3(BJ)": 34.1, "CCSD(T)": 36.9, "ωB97M-V in C-PCM": 38.1}, "energy_without_thermal_terms_by_ωB97M-V_kJ_per_mol": -27.8, "centre": "Si2", "centre's_charge": 2.04, "centre's_neighbours": [{"atoms": "Si2–N5", "group": "NH(Si), which leaves", "length_ang": 1.673, "bond_order": 0.85, "charge": -1.21, "hydrogen_bonds_accepted": 0}, {"atoms": "Si2–F1", "group": "F", "length_ang": 1.616, "bond_order": 0.6, "charge": -0.59, "hydrogen_bonds_accepted": 0, "angle_from_the_leaving_atom": 103}, {"atoms": "Si2–F3", "group": "F", "length_ang": 1.602, "bond_order": 0.63, "charge": -0.56, "hydrogen_bonds_accepted": 1, "angle_from_the_leaving_atom": 120}, {"atoms": "Si2–F4", "group": "F", "length_ang": 1.595, "bond_order": 0.65, "charge": -0.57, "hydrogen_bonds_accepted": 0, "angle_from_the_leaving_atom": 120}, {"atoms": "Si2–F7", "group": "FH", "length_ang": 2.458, "bond_order": 0.13, "charge": -0.59, "hydrogen_bonds_accepted": 0, "angle_from_the_leaving_atom": 80}], "other_changing_bonds": [{"atoms": "F7–H22", "length_ang": 1.111, "bond_order": 0.44}, {"atoms": "O10–H22", "length_ang": 1.244, "bond_order": 0.39}]}, {"point": "intermediate 1", "what": "an adduct", "molecules": "Si₂H₄NF₄⁻ + H₃O⁺ + 3 H₂O", "free_energy_at_25_C_kJ_per_mol": {"ωB97M-V": -6.5, "PBE0-D3(BJ)": -4.5, "r²SCAN-D4": -12.8, "LC-ωPBE-D3(BJ)": -4.9, "CCSD(T)": 2.2, "ωB97M-V in C-PCM": 7.9}, "energy_without_thermal_terms_by_ωB97M-V_kJ_per_mol": -79.0, "centre": "Si2", "centre's_charge": 2.0, "centre's_neighbours": [{"atoms": "Si2–N5", "group": "NH(Si), which leaves", "length_ang": 1.73, "bond_order": 0.75, "charge": -1.19, "hydrogen_bonds_accepted": 1}, {"atoms": "Si2–F1", "group": "F", "length_ang": 1.686, "bond_order": 0.53, "charge": -0.64, "hydrogen_bonds_accepted": 0, "angle_from_the_leaving_atom": 93}, {"atoms": "Si2–F3", "group": "F", "length_ang": 1.648, "bond_order": 0.58, "charge": -0.58, "hydrogen_bonds_accepted": 1, "angle_from_the_leaving_atom": 124}, {"atoms": "Si2–F4", "group": "F", "length_ang": 1.634, "bond_order": 0.6, "charge": -0.6, "hydrogen_bonds_accepted": 0, "angle_from_the_leaving_atom": 123}, {"atoms": "Si2–F7", "group": "F", "length_ang": 1.732, "bond_order": 0.46, "charge": -0.61, "hydrogen_bonds_accepted": 1, "angle_from_the_leaving_atom": 90}]}, {"point": "saddle 2", "what": "Between the two ends of its descents, H12 moves from O10 to N5.", "unstable_mode_per_cm": "947i", "that_mode_mostly_changes": ["O10–H12", "N5–H12"], "free_energy_at_25_C_kJ_per_mol": {"ωB97M-V": -1.4, "PBE0-D3(BJ)": -2.0, "r²SCAN-D4": -11.8, "LC-ωPBE-D3(BJ)": -2.1, "CCSD(T)": 5.8, "ωB97M-V in C-PCM": 7.0}, "energy_without_thermal_terms_by_ωB97M-V_kJ_per_mol": -61.9, "centre": "Si2", "centre's_charge": 2.03, "centre's_neighbours": [{"atoms": "Si2–N5", "group": "NH₂(Si), which leaves", "length_ang": 1.789, "bond_order": 0.62, "charge": -1.07, "hydrogen_bonds_accepted": 0}, {"atoms": "Si2–F1", "group": "F", "length_ang": 1.701, "bond_order": 0.5, "charge": -0.61, "hydrogen_bonds_accepted": 1, "angle_from_the_leaving_atom": 89}, {"atoms": "Si2–F3", "group": "F", "length_ang": 1.694, "bond_order": 0.51, "charge": -0.61, "hydrogen_bonds_accepted": 1, "angle_from_the_leaving_atom": 91}, {"atoms": "Si2–F4", "group": "F", "length_ang": 1.622, "bond_order": 0.62, "charge": -0.59, "hydrogen_bonds_accepted": 0, "angle_from_the_leaving_atom": 121}, {"atoms": "Si2–F7", "group": "F", "length_ang": 1.626, "bond_order": 0.62, "charge": -0.59, "hydrogen_bonds_accepted": 0, "angle_from_the_leaving_atom": 120}], "other_changing_bonds": [{"atoms": "N5–H12", "length_ang": 1.276, "bond_order": 0.44}, {"atoms": "O10–H12", "length_ang": 1.246, "bond_order": 0.39}]}, {"point": "intermediate 2", "what": "an adduct", "molecules": "Si₂H₅NF₄ + 4 H₂O", "free_energy_at_25_C_kJ_per_mol": {"ωB97M-V": -20.3, "PBE0-D3(BJ)": -14.9, "r²SCAN-D4": -21.9, "LC-ωPBE-D3(BJ)": -17.5, "CCSD(T)": -17.7, "ωB97M-V in C-PCM": -12.3}, "energy_without_thermal_terms_by_ωB97M-V_kJ_per_mol": -89.6, "centre": "Si2", "centre's_charge": 2.06, "centre's_neighbours": [{"atoms": "Si2–N5", "group": "NH₂(Si), which leaves", "length_ang": 1.926, "bond_order": 0.47, "charge": -0.96, "hydrogen_bonds_accepted": 0}, {"atoms": "Si2–F1", "group": "F", "length_ang": 1.626, "bond_order": 0.6, "charge": -0.58, "hydrogen_bonds_accepted": 0, "angle_from_the_leaving_atom": 88}, {"atoms": "Si2–F3", "group": "F", "length_ang": 1.655, "bond_order": 0.58, "charge": -0.62, "hydrogen_bonds_accepted": 0, "angle_from_the_leaving_atom": 179}, {"atoms": "Si2–F4", "group": "F", "length_ang": 1.622, "bond_order": 0.61, "charge": -0.59, "hydrogen_bonds_accepted": 0, "angle_from_the_leaving_atom": 89}, {"atoms": "Si2–F7", "group": "F", "length_ang": 1.625, "bond_order": 0.6, "charge": -0.58, "hydrogen_bonds_accepted": 0, "angle_from_the_leaving_atom": 87}]}, {"point": "saddle 3", "what": "Between the two ends of its descents, Si2–O10 forms.", "unstable_mode_per_cm": "81i", "that_mode_mostly_changes": ["Si2–O10"], "free_energy_at_25_C_kJ_per_mol": {"ωB97M-V": -10.6, "PBE0-D3(BJ)": 1.4, "r²SCAN-D4": -8.6, "LC-ωPBE-D3(BJ)": -4.3, "CCSD(T)": -7.8, "ωB97M-V in C-PCM": 0.0}, "energy_without_thermal_terms_by_ωB97M-V_kJ_per_mol": -79.5, "centre": "Si2", "centre's_charge": 2.05, "centre's_neighbours": [{"atoms": "Si2–N5", "group": "NH₂(Si), which leaves", "length_ang": 1.925, "bond_order": 0.48, "charge": -0.96, "hydrogen_bonds_accepted": 0}, {"atoms": "Si2–F1", "group": "F", "length_ang": 1.654, "bond_order": 0.58, "charge": -0.61, "hydrogen_bonds_accepted": 0, "angle_from_the_leaving_atom": 174}, {"atoms": "Si2–F3", "group": "F", "length_ang": 1.635, "bond_order": 0.58, "charge": -0.59, "hydrogen_bonds_accepted": 0, "angle_from_the_leaving_atom": 87}, {"atoms": "Si2–F4", "group": "F", "length_ang": 1.63, "bond_order": 0.6, "charge": -0.6, "hydrogen_bonds_accepted": 0, "angle_from_the_leaving_atom": 87}, {"atoms": "Si2–F7", "group": "F", "length_ang": 1.623, "bond_order": 0.6, "charge": -0.6, "hydrogen_bonds_accepted": 0, "angle_from_the_leaving_atom": 91}, {"atoms": "Si2–O10", "group": "OH₂", "length_ang": 3.116, "bond_order": 0.05, "charge": -0.83, "hydrogen_bonds_accepted": 0, "angle_from_the_leaving_atom": 94}], "other_imaginary_modes_counted_as_real_per_cm": ["29i"]}, {"point": "intermediate 3", "what": "an adduct", "molecules": "Si₂H₇NOF₄ + 3 H₂O", "free_energy_at_25_C_kJ_per_mol": {"ωB97M-V": -57.3, "PBE0-D3(BJ)": -44.3, "r²SCAN-D4": -57.7, "LC-ωPBE-D3(BJ)": -55.5, "CCSD(T)": -48.6, "ωB97M-V in C-PCM": -49.9}, "energy_without_thermal_terms_by_ωB97M-V_kJ_per_mol": -133.3, "centre": "Si2", "centre's_charge": 1.98, "centre's_neighbours": [{"atoms": "Si2–N5", "group": "NH₂(Si), which leaves", "length_ang": 1.96, "bond_order": 0.43, "charge": -0.94, "hydrogen_bonds_accepted": 0}, {"atoms": "Si2–F1", "group": "F", "length_ang": 1.679, "bond_order": 0.52, "charge": -0.64, "hydrogen_bonds_accepted": 0, "angle_from_the_leaving_atom": 88}, {"atoms": "Si2–F3", "group": "F", "length_ang": 1.694, "bond_order": 0.52, "charge": -0.6, "hydrogen_bonds_accepted": 1, "angle_from_the_leaving_atom": 179}, {"atoms": "Si2–F4", "group": "F", "length_ang": 1.676, "bond_order": 0.54, "charge": -0.64, "hydrogen_bonds_accepted": 0, "angle_from_the_leaving_atom": 88}, {"atoms": "Si2–F7", "group": "F", "length_ang": 1.678, "bond_order": 0.52, "charge": -0.64, "hydrogen_bonds_accepted": 0, "angle_from_the_leaving_atom": 88}, {"atoms": "Si2–O10", "group": "OH₂", "length_ang": 1.843, "bond_order": 0.43, "charge": -0.71, "hydrogen_bonds_accepted": 0, "angle_from_the_leaving_atom": 89}], "imaginary_modes_counted_as_real_per_cm": ["69i"]}, {"point": "saddle 4", "what": "Between the two ends of its descents, Si2–N5 breaks and H21 moves from O10 to O8.", "unstable_mode_per_cm": "62i", "that_mode_mostly_changes": ["Si2–N5"], "free_energy_at_25_C_kJ_per_mol": {"ωB97M-V": -11.4, "PBE0-D3(BJ)": -3.5, "r²SCAN-D4": -16.4, "LC-ωPBE-D3(BJ)": -6.6, "CCSD(T)": -1.7, "ωB97M-V in C-PCM": 2.3}, "energy_without_thermal_terms_by_ωB97M-V_kJ_per_mol": -76.6, "centre": "Si2", "centre's_charge": 2.04, "centre's_neighbours": [{"atoms": "Si2–N5", "group": "NH₂(Si), which leaves", "length_ang": 3.164, "bond_order": 0.04, "charge": -1.02, "hydrogen_bonds_accepted": 0}, {"atoms": "Si2–F1", "group": "F", "length_ang": 1.695, "bond_order": 0.51, "charge": -0.61, "hydrogen_bonds_accepted": 1, "angle_from_the_leaving_atom": 92}, {"atoms": "Si2–F3", "group": "F", "length_ang": 1.684, "bond_order": 0.53, "charge": -0.64, "hydrogen_bonds_accepted": 0, "angle_from_the_leaving_atom": 81}, {"atoms": "Si2–F4", "group": "F", "length_ang": 1.632, "bond_order": 0.59, "charge": -0.61, "hydrogen_bonds_accepted": 0, "angle_from_the_leaving_atom": 174}, {"atoms": "Si2–F7", "group": "F", "length_ang": 1.641, "bond_order": 0.59, "charge": -0.6, "hydrogen_bonds_accepted": 0, "angle_from_the_leaving_atom": 70}, {"atoms": "Si2–O10", "group": "OH", "length_ang": 1.691, "bond_order": 0.65, "charge": -0.85, "hydrogen_bonds_accepted": 1, "angle_from_the_leaving_atom": 73}], "other_changing_bonds": [{"atoms": "O8–H21", "length_ang": 1.029, "bond_order": 0.65}, {"atoms": "O10–H21", "length_ang": 1.526, "bond_order": 0.18}]}, {"point": "the products' complex", "molecules": "SiHOF₄⁻ + SiH₆N⁺ + 3 H₂O", "free_energy_at_25_C_kJ_per_mol": {"ωB97M-V": -60.5, "PBE0-D3(BJ)": -53.5, "r²SCAN-D4": -63.3, "LC-ωPBE-D3(BJ)": -56.6, "CCSD(T)": -56.8, "ωB97M-V in C-PCM": -58.0}, "energy_without_thermal_terms_by_ωB97M-V_kJ_per_mol": -130.3, "centre": "Si2", "centre's_charge": 2.04, "centre's_neighbours": [{"atoms": "Si2–N5", "group": "NH₃(Si), which leaves", "length_ang": 3.829, "bond_order": 0, "charge": -0.8, "hydrogen_bonds_accepted": 0}, {"atoms": "Si2–F1", "group": "F", "length_ang": 1.716, "bond_order": 0.49, "charge": -0.62, "hydrogen_bonds_accepted": 1}, {"atoms": "Si2–F3", "group": "F", "length_ang": 1.691, "bond_order": 0.52, "charge": -0.64, "hydrogen_bonds_accepted": 0}, {"atoms": "Si2–F4", "group": "F", "length_ang": 1.634, "bond_order": 0.6, "charge": -0.6, "hydrogen_bonds_accepted": 0}, {"atoms": "Si2–F7", "group": "F", "length_ang": 1.637, "bond_order": 0.59, "charge": -0.6, "hydrogen_bonds_accepted": 0}, {"atoms": "Si2–O10", "group": "OH", "length_ang": 1.653, "bond_order": 0.72, "charge": -0.9, "hydrogen_bonds_accepted": 1}]}], "barrier": {"at_25_C_kJ_per_mol": {"ωB97M-V": 45.9, "PBE0-D3(BJ)": 40.8, "r²SCAN-D4": 41.3, "LC-ωPBE-D3(BJ)": 48.9, "CCSD(T)": 46.9, "ωB97M-V in C-PCM": 52.2}, "range_over_the_methods_kJ_per_mol": 11.4, "that_range_as_percent_of_ωB97M-V's_barrier": 25, "by_ωB97M-V_it_runs": "from intermediate 3 to saddle 4", "its_parts_by_ωB97M-V_kJ_per_mol": {"energy_in_a_vacuum": 85.8, "the_continuum": -29.2, "zero_point_energy": -8.4, "thermal_enthalpy": 0.1, "minus_T_times_entropy": -2.4}, "the_same_rise_by_the_structures'_B3LYP-D4_kJ_per_mol": 44.3}, "rates": [{"celsius": 25, "barrier_by_ωB97M-V_kJ_per_mol": 45.9, "log10_of_the_rate_per_second_with_1_mol_per_L_of_etchant": {"ωB97M-V": 4.7, "PBE0-D3(BJ)": 5.6, "r²SCAN-D4": 5.6, "LC-ωPBE-D3(BJ)": 4.2, "CCSD(T)": 4.6, "ωB97M-V in C-PCM": 3.7}}, {"celsius": 80, "barrier_by_ωB97M-V_kJ_per_mol": 45.8, "log10_of_the_rate_per_second_with_1_mol_per_L_of_etchant": {"ωB97M-V": 6.1, "PBE0-D3(BJ)": 6.4, "r²SCAN-D4": 6.8, "LC-ωPBE-D3(BJ)": 5.7, "CCSD(T)": 5.9, "ωB97M-V in C-PCM": 5.2}}], "another_path": {"mechanism": "associative: the centre takes a new group, and the bond breaks afterwards", "points": ["the reactants' complex", "saddle 1", "intermediate 1", "saddle 2", "intermediate 2", "saddle 3", "intermediate 3", {"point": "saddle 5", "what": "Between the two ends of its descents, H22 moves from O11 to O10.", "unstable_mode_per_cm": "509i", "that_mode_mostly_changes": ["O11–H22", "O10–H22"], "free_energy_at_25_C_kJ_per_mol": {"ωB97M-V": -47.5, "PBE0-D3(BJ)": -38.5, "r²SCAN-D4": -55.0, "LC-ωPBE-D3(BJ)": -46.2, "CCSD(T)": -36.5, "ωB97M-V in C-PCM": -37.0}, "energy_without_thermal_terms_by_ωB97M-V_kJ_per_mol": -121.3, "note": "By ωB97M-V, with the thermal terms, it lies under a neighbouring minimum, and so is no barrier from that side.", "centre": "Si2", "centre's_charge": 1.96, "centre's_neighbours": [{"atoms": "Si2–N5", "group": "NH₂(Si), which leaves", "length_ang": 1.954, "bond_order": 0.44, "charge": -0.93, "hydrogen_bonds_accepted": 0}, {"atoms": "Si2–F1", "group": "F", "length_ang": 1.699, "bond_order": 0.49, "charge": -0.62, "hydrogen_bonds_accepted": 1, "angle_from_the_leaving_atom": 89}, {"atoms": "Si2–F3", "group": "F", "length_ang": 1.685, "bond_order": 0.52, "charge": -0.65, "hydrogen_bonds_accepted": 0, "angle_from_the_leaving_atom": 88}, {"atoms": "Si2–F4", "group": "F", "length_ang": 1.722, "bond_order": 0.47, "charge": -0.6, "hydrogen_bonds_accepted": 1, "angle_from_the_leaving_atom": 88}, {"atoms": "Si2–F7", "group": "F", "length_ang": 1.685, "bond_order": 0.52, "charge": -0.64, "hydrogen_bonds_accepted": 0, "angle_from_the_leaving_atom": 90}, {"atoms": "Si2–O11", "group": "OH", "length_ang": 1.782, "bond_order": 0.52, "charge": -0.77, "hydrogen_bonds_accepted": 1, "angle_from_the_leaving_atom": 178}], "other_changing_bonds": [{"atoms": "O10–H22", "length_ang": 1.201, "bond_order": 0.43}, {"atoms": "O11–H22", "length_ang": 1.216, "bond_order": 0.41}]}, {"point": "intermediate 4", "what": "an adduct", "molecules": "Si₂H₆NOF₄⁻ + H₃O⁺ + 2 H₂O", "free_energy_at_25_C_kJ_per_mol": {"ωB97M-V": -41.7, "PBE0-D3(BJ)": -33.1, "r²SCAN-D4": -49.0, "LC-ωPBE-D3(BJ)": -40.5, "CCSD(T)": -29.7, "ωB97M-V in C-PCM": -29.3}, "energy_without_thermal_terms_by_ωB97M-V_kJ_per_mol": -122.3, "centre": "Si2", "centre's_charge": 1.96, "centre's_neighbours": [{"atoms": "Si2–N5", "group": "NH₂(Si), which leaves", "length_ang": 1.978, "bond_order": 0.42, "charge": -0.94, "hydrogen_bonds_accepted": 0}, {"atoms": "Si2–F1", "group": "F", "length_ang": 1.69, "bond_order": 0.52, "charge": -0.65, "hydrogen_bonds_accepted": 0, "angle_from_the_leaving_atom": 88}, {"atoms": "Si2–F3", "group": "F", "length_ang": 1.689, "bond_order": 0.52, "charge": -0.64, "hydrogen_bonds_accepted": 0, "angle_from_the_leaving_atom": 87}, {"atoms": "Si2–F4", "group": "F", "length_ang": 1.704, "bond_order": 0.51, "charge": -0.6, "hydrogen_bonds_accepted": 1, "angle_from_the_leaving_atom": 178}, {"atoms": "Si2–F7", "group": "F", "length_ang": 1.713, "bond_order": 0.47, "charge": -0.61, "hydrogen_bonds_accepted": 1, "angle_from_the_leaving_atom": 89}, {"atoms": "Si2–O10", "group": "OH", "length_ang": 1.768, "bond_order": 0.53, "charge": -0.84, "hydrogen_bonds_accepted": 1, "angle_from_the_leaving_atom": 89}]}, {"point": "saddle 6", "what": "Between the two ends of its descents, Si2–N5 breaks.", "unstable_mode_per_cm": "54i", "that_mode_mostly_changes": ["Si2–N5"], "free_energy_at_25_C_kJ_per_mol": {"ωB97M-V": -10.9, "PBE0-D3(BJ)": -1.8, "r²SCAN-D4": -16.0, "LC-ωPBE-D3(BJ)": -6.5, "CCSD(T)": -1.2, "ωB97M-V in C-PCM": 5.1}, "energy_without_thermal_terms_by_ωB97M-V_kJ_per_mol": -77.9, "centre": "Si2", "centre's_charge": 2.05, "centre's_neighbours": [{"atoms": "Si2–N5", "group": "NH₂(Si), which leaves", "length_ang": 3.258, "bond_order": 0.04, "charge": -1.02, "hydrogen_bonds_accepted": 0}, {"atoms": "Si2–F1", "group": "F", "length_ang": 1.631, "bond_order": 0.59, "charge": -0.61, "hydrogen_bonds_accepted": 0, "angle_from_the_leaving_atom": 176}, {"atoms": "Si2–F3", "group": "F", "length_ang": 1.64, "bond_order": 0.59, "charge": -0.6, "hydrogen_bonds_accepted": 0, "angle_from_the_leaving_atom": 69}, {"atoms": "Si2–F4", "group": "F", "length_ang": 1.696, "bond_order": 0.51, "charge": -0.61, "hydrogen_bonds_accepted": 1, "angle_from_the_leaving_atom": 86}, {"atoms": "Si2–F7", "group": "F", "length_ang": 1.683, "bond_order": 0.53, "charge": -0.64, "hydrogen_bonds_accepted": 0, "angle_from_the_leaving_atom": 87}, {"atoms": "Si2–O10", "group": "OH", "length_ang": 1.689, "bond_order": 0.65, "charge": -0.85, "hydrogen_bonds_accepted": 1, "angle_from_the_leaving_atom": 72}]}, "the products' complex"], "barrier_at_25_C_kJ_per_mol": {"ωB97M-V": 46.4, "PBE0-D3(BJ)": 42.5, "r²SCAN-D4": 41.7, "LC-ωPBE-D3(BJ)": 49.0, "CCSD(T)": 47.4, "ωB97M-V in C-PCM": 55.0}}, "net_reaction": {"about": "That bond's reaction with the neutral reagent, between separate molecules in the continuum with no explicit water, each at 1 mol/L but for water, which is pure. Against eight measured equilibria, ωB97M-V's net reactions are 28 kJ/mol (109%) too favourable for the four in which HF replaces a borate's OH, and 6 (47%) off on average for the rest. Against the NBS tables (Wagman et al., J. Phys. Chem. Ref. Data 11, Suppl. 2, 1982), ωB97M-V in SMD hydrates a lone HF 14 kJ/mol (43%) too weakly, and a water 4 kJ/mol (16%) too strongly, which by itself makes the side with HF too high.", "smiles": "F + F[Si](F)(F)N[SiH3] >> F[Si](F)(F)F + N[SiH3]", "free_energy_at_25_C_kJ_per_mol": {"ωB97M-V": -42.2, "PBE0-D3(BJ)": -39.2, "r²SCAN-D4": -49.1, "LC-ωPBE-D3(BJ)": -36.0, "CCSD(T)": -45.0, "ωB97M-V in C-PCM": -45.2}, "energy_without_thermal_terms_by_ωB97M-V_kJ_per_mol": -36.1}, "other_saddles_or_held_points": {"about": "These are the structures' own B3LYP-D4 energies, with no thermal terms, above the reactants' complex. None is on the paths above.", "list": [{"between": ["intermediate 3", "an adduct"], "is_a_saddle": true, "energy_kJ_per_mol": -19.7, "changing_bonds_ang": ["Si–F 2.55", "F–H 1.03", "O–H 1.38"]}, {"between": ["intermediate 4", "an adduct"], "is_a_saddle": true, "energy_kJ_per_mol": -18.5, "changing_bonds_ang": ["Si–F 2.80"]}, {"between": ["an adduct", "an adduct"], "is_a_saddle": true, "energy_kJ_per_mol": -18.3, "changing_bonds_ang": ["N–H 1.35", "O–H 1.18"]}, {"between": ["an adduct", "an adduct"], "is_a_saddle": true, "energy_kJ_per_mol": -16.8, "changing_bonds_ang": ["F–H 1.11", "O–H 1.14", "O–H 1.29", "O–H 1.25"]}, {"between": ["the reactants' complex", "an adduct"], "is_a_saddle": true, "energy_kJ_per_mol": 10.1, "changing_bonds_ang": ["Si–O 3.14", "F–H 1.09", "O–H 1.27"]}, {"between": ["the reactants' complex", "an adduct"], "is_a_saddle": true, "energy_kJ_per_mol": 10.8, "changing_bonds_ang": ["Si–O 2.26", "O–H 1.53", "O–H 1.03"]}]}, "starts_in_the_search": 8532, "series": ["Si–NHSiH₃, with NH₂ or F on the centre, in which what changes is the number of F groups on the centre", "Si–NHSiH₃, with OH or F on the centre, in which what changes is the number of F groups on the centre", "SiF–NHSiH₃, with F or NHSiH₃ on the centre, in which what changes is the number of NHSiH₃ groups on the centre", "SiF₃ bound to N, in which what changes is the group that leaves", "SiF₃ bound to SiH₃ through a bridge, in which what changes is the bridge", "SiF₃–NHSiH₃ with each etchant"], "structures_ang": {"the separate cluster": ["F -2.493 -0.786 0.443", "Si -0.960 -1.150 0.191", "F -0.866 -1.523 -1.352", "F -0.737 -2.488 1.025", "N 0.131 0.044 0.590", "Si 0.981 1.204 -0.412", "H 0.312 0.137 1.595", "H 0.671 2.580 0.040", "H 0.517 0.998 -1.800", "H 2.444 0.985 -0.320"], "the reactants' complex": ["F 2.434 0.550 -1.371", "Si 1.480 -0.660 -1.766", "F 0.461 -0.075 -2.848", "F 2.358 -1.688 -2.614", "N 0.787 -1.347 -0.423", "Si -0.104 -2.838 -0.255", "F 1.191 2.788 0.906", "O -2.119 0.794 -0.572", "O -0.216 2.577 -1.024", "O 0.962 0.301 1.965", "O -1.739 -0.126 1.965", "H 0.864 -0.776 0.440", "H -1.551 -2.588 -0.049", "H 0.087 -3.601 -1.510", "H 0.417 -3.603 0.902", "H -2.032 0.027 -1.159", "H -0.666 3.412 -1.226", "H -2.010 0.432 0.346", "H 0.576 2.711 0.076", "H -0.942 1.900 -0.863", "H 1.136 1.223 1.676", "H 1.582 0.120 2.688", "H -2.182 0.429 2.625", "H -0.774 0.038 2.093"], "saddle 1": ["F -1.353 -1.444 2.798", "Si 0.072 -1.229 2.066", "F 0.012 -2.387 0.960", "F 1.086 -1.692 3.208", "N 0.016 0.375 1.594", "Si -1.272 1.540 1.808", "F 2.263 -1.039 0.968", "O -0.353 -1.745 -1.871", "O 0.977 1.943 -1.340", "O 2.005 -0.510 -1.311", "O -1.440 0.829 -1.960", "H 0.831 0.728 1.095", "H -0.733 2.850 1.382", "H -2.459 1.200 0.984", "H -1.695 1.599 3.227", "H 1.709 0.448 -1.348", "H -0.513 -2.253 -1.059", "H -0.496 -2.366 -2.603", "H 1.253 2.511 -2.076", "H 0.055 1.656 -1.561", "H 1.212 -1.023 -1.616", "H 2.162 -0.797 -0.111", "H -2.167 0.922 -1.326", "H -1.171 -0.115 -1.911"], "intermediate 1": ["F 0.663 -3.003 0.340", "Si -0.596 -1.888 0.219", "F -0.081 -1.483 -1.293", "F -1.704 -3.089 0.225", "N -0.108 -1.059 1.657", "Si -1.107 0.012 2.611", "F -1.882 -0.746 0.014", "O 1.884 0.907 0.837", "O 1.007 1.834 -1.382", "O 1.624 -0.073 -3.010", "O -1.543 1.662 -1.202", "H 0.600 -1.559 2.198", "H -2.451 -0.547 2.897", "H -1.271 1.328 1.950", "H -0.395 0.213 3.898", "H -1.724 0.809 -0.750", "H 1.257 0.187 1.089", "H 2.746 0.473 0.736", "H 1.265 1.140 -2.087", "H 1.386 1.484 -0.490", "H 1.068 -0.768 -2.609", "H 1.303 0.022 -3.921", "H -0.019 1.801 -1.301", "H -1.922 2.344 -0.625"], "saddle 2": ["F 1.845 0.540 -1.404", "Si 0.362 -0.237 -1.713", "F -1.120 -1.003 -2.004", "F 0.946 -0.808 -3.115", "N 0.564 -1.143 -0.184", "Si 2.178 -1.814 0.245", "F -0.387 1.206 -1.707", "O 1.760 2.370 0.775", "O -2.444 1.257 1.394", "O 0.058 0.489 1.670", "O -3.425 -0.349 -0.585", "H 0.279 -0.327 0.754", "H 2.878 -2.261 -0.977", "H 1.911 -2.960 1.141", "H 2.944 -0.768 0.948", "H -2.845 0.687 0.689", "H 1.985 1.865 -0.030", "H 2.591 2.440 1.270", "H -2.663 -0.592 -1.147", "H -2.973 1.093 2.190", "H 0.648 1.268 1.469", "H -0.160 -1.865 -0.092", "H -0.897 0.803 1.591", "H -4.037 0.111 -1.179"], "intermediate 2": ["F -1.001 0.733 2.046", "Si -0.406 1.809 0.983", "F -1.840 2.634 0.936", "F 0.396 3.091 1.567", "N 1.249 0.822 1.006", "Si 2.528 1.254 -0.209", "F -0.451 1.546 -0.621", "O -0.006 -1.435 -2.307", "O -2.620 -0.971 -1.569", "O 0.561 -1.866 0.357", "O -2.081 -1.841 0.982", "H 1.024 -0.192 0.870", "H 3.823 0.830 0.359", "H 2.209 0.513 -1.443", "H 2.484 2.714 -0.417", "H -2.101 -1.066 1.565", "H 0.489 -0.653 -2.597", "H 0.318 -1.614 -1.392", "H -1.697 -1.060 -1.914", "H -2.812 -0.022 -1.603", "H -0.381 -1.968 0.658", "H 1.040 -2.639 0.691", "H -2.363 -1.497 0.097", "H 1.639 0.878 1.956"], "saddle 3": ["F 0.232 -3.103 -1.374", "Si 0.069 -2.140 -0.039", "F 1.580 -1.549 -0.246", "F -1.460 -1.762 -0.457", "N -0.119 -0.857 1.384", "Si 1.313 -0.519 2.441", "F 0.081 -3.363 1.028", "O -2.514 1.000 -1.697", "O 1.590 1.969 -0.831", "O 0.107 0.015 -2.289", "O -0.880 1.719 0.474", "H -0.913 -1.162 1.963", "H 2.165 0.450 1.729", "H 0.787 0.059 3.696", "H 2.011 -1.793 2.700", "H -0.442 0.066 0.992", "H -2.945 1.689 -2.226", "H -3.206 0.344 -1.521", "H 2.311 1.675 -0.251", "H 1.918 2.777 -1.255", "H 0.667 0.674 -1.835", "H -0.805 0.336 -2.150", "H -0.038 1.943 0.022", "H -1.510 1.533 -0.256"], "intermediate 3": ["F 1.213 -1.542 -1.172", "Si -0.049 -0.446 -1.335", "F -1.209 -1.628 -0.980", "F -0.178 -0.710 -2.985", "N 1.294 0.930 -1.720", "Si 2.033 1.883 -0.371", "F -1.205 0.771 -1.349", "O -3.505 -0.946 0.390", "O -1.886 0.714 1.817", "O 0.165 -0.086 0.460", "O 1.304 -1.881 1.993", "H 2.042 0.472 -2.255", "H 2.969 2.835 -1.012", "H 0.961 2.619 0.322", "H 2.775 0.955 0.500", "H 0.864 1.579 -2.391", "H -3.847 -1.713 0.873", "H -2.758 -1.289 -0.142", "H -2.131 1.637 1.649", "H -2.589 0.169 1.379", "H 0.623 -0.780 1.029", "H -0.630 0.282 0.981", "H 1.715 -1.484 2.777", "H 2.029 -2.343 1.540"], "saddle 4": ["F -1.371 1.631 1.181", "Si 0.024 2.473 0.713", "F 1.440 3.146 0.099", "F -0.255 3.703 1.748", "N 0.710 0.308 -1.490", "Si -0.625 -0.353 -2.353", "F -0.733 2.846 -0.694", "O 0.299 -1.195 1.771", "O -2.223 -0.948 1.366", "O 0.928 1.263 1.474", "O 1.488 -2.546 -0.093", "H 1.342 -0.342 -1.024", "H -1.347 -1.285 -1.451", "H -0.281 -1.123 -3.586", "H -1.524 0.752 -2.767", "H 0.868 -3.101 -0.595", "H -0.713 -1.216 1.606", "H 0.754 -1.740 1.040", "H -2.133 0.013 1.201", "H 1.241 1.065 -1.919", "H 0.574 -0.211 1.653", "H 1.885 1.351 1.340", "H 2.143 -3.165 0.266", "H -2.492 -1.328 0.514"], "the products' complex": ["F -2.471 1.649 -0.018", "Si -2.203 0.117 -0.744", "F -2.006 -1.411 -1.439", "F -3.396 0.450 -1.810", "N 1.243 -1.539 -0.970", "Si 0.536 -3.089 -0.324", "F -2.637 -0.587 0.669", "O 2.491 0.063 0.955", "O 0.903 2.242 0.315", "O -0.625 0.470 -1.087", "O -1.116 2.827 2.046", "H 0.498 -0.824 -1.185", "H 1.690 -3.890 0.130", "H -0.180 -3.737 -1.436", "H -0.338 -2.695 0.794", "H 1.804 -1.672 -1.821", "H 3.429 0.288 0.865", "H 2.002 0.899 0.762", "H 0.279 2.541 1.025", "H 1.275 3.049 -0.073", "H -0.183 1.241 -0.655", "H 1.852 -1.046 -0.266", "H -1.122 2.278 2.845", "H -1.724 2.378 1.422"], "saddle 5": ["F -0.111 1.115 0.633", "Si 0.279 -0.459 1.143", "F 0.795 0.131 2.634", "F -0.372 -1.061 -0.333", "N -1.515 -0.603 1.903", "Si -2.879 -1.108 0.826", "F 0.603 -2.041 1.621", "O 1.058 3.059 -0.920", "O 0.250 -0.434 -2.916", "O 2.255 0.811 -1.698", "O 1.901 -0.287 0.425", "H -1.737 0.305 2.330", "H -2.984 -0.137 -0.277", "H -4.101 -1.058 1.661", "H -2.630 -2.489 0.379", "H 2.455 -1.079 0.499", "H 1.601 3.688 -0.418", "H 0.596 2.521 -0.245", "H -1.454 -1.249 2.701", "H -0.065 -0.764 -2.048", "H 1.577 0.381 -2.299", "H 2.098 0.251 -0.648", "H 0.469 -1.227 -3.429", "H 1.913 1.735 -1.525"], "intermediate 4": ["F -1.021 -1.456 -2.302", "Si -0.869 -0.900 -0.713", "F -2.310 -1.659 -0.267", "F 0.033 -2.270 -0.251", "N -1.969 0.662 -1.225", "Si -2.212 1.973 -0.008", "F -0.736 -0.238 0.861", "O 1.172 0.986 2.402", "O 2.528 0.149 0.344", "O 0.571 0.025 -1.157", "O 2.554 -2.414 0.763", "H -1.554 1.061 -2.075", "H -0.893 2.508 0.371", "H -2.965 1.416 1.130", "H -3.012 3.029 -0.673", "H 3.138 -2.937 0.192", "H 1.032 1.945 2.446", "H 0.362 0.626 1.983", "H 1.689 0.122 -0.337", "H 2.140 0.547 1.191", "H 0.858 -0.134 -2.068", "H -2.881 0.301 -1.529", "H 2.689 -0.833 0.547", "H 1.655 -2.509 0.377"], "saddle 6": ["F -1.465 -1.837 -3.314", "Si -0.931 -1.517 -1.807", "F -0.312 -2.904 -1.190", "F 0.627 -1.119 -2.346", "N 0.242 -1.051 1.197", "Si -1.125 -0.717 2.185", "F -2.405 -1.881 -1.079", "O 2.653 0.178 -1.051", "O 0.357 2.422 1.736", "O -1.137 0.112 -1.410", "O 0.677 1.788 -0.750", "H 0.756 -1.918 1.342", "H -1.963 0.320 1.532", "H -0.830 -0.228 3.564", "H -1.898 -1.977 2.318", "H -0.073 1.136 -1.014", "H 2.106 -0.450 -1.566", "H 3.356 0.467 -1.654", "H 0.912 3.177 1.988", "H -0.553 2.711 1.915", "H -1.963 0.300 -0.938", "H 0.880 -0.299 0.944", "H 0.548 2.045 0.229", "H 1.541 1.243 -0.831"]}, "run_times": ["search by a learned potential (OrbMol-v2) plus a model of solvation (24 atoms): 829 s on 32 vCPUs (AMD EPYC).", "convergence of saddles, with the descents to their ends, by B3LYP-D4 in C-PCM water, in PySCF, 12 runs (24 atoms): 253 to 1,064 s each on 8 vCPUs (AMD EPYC, Intel Xeon).", "relaxation of the lowest candidates by B3LYP-D4 in C-PCM water, in PySCF, 6 runs (24 atoms): 307 to 581 s each on 8 vCPUs (AMD EPYC, Intel Xeon).", "vibrations by B3LYP-D4 in C-PCM water, in PySCF, 12 runs (24 atoms): 527 to 774 s each on 16 vCPUs (AMD EPYC, Intel Xeon).", "def2-TZVPD single points in PySCF, in four functionals in SMD water, and in ωB97M-V also in C-PCM and a vacuum, 22 runs (2 to 24 atoms): 11 to 1,002 s each on 4 vCPUs (AMD EPYC, Intel Xeon).", "search by a learned potential (OrbMol-v2) plus a model of solvation, 4 runs (2 to 10 atoms): 11 to 213 s each on 4 vCPUs (AMD EPYC, Intel Xeon).", "relaxation of the lowest candidates by B3LYP-D4 in C-PCM water, in PySCF, 5 runs (2 to 14 atoms): 12 to 163 s each on 4 vCPUs (AMD EPYC, Intel Xeon).", "vibrations by B3LYP-D4 in C-PCM water, in PySCF, 5 runs (2 to 14 atoms): 7 to 233 s each on 4 vCPUs (AMD EPYC).", "search by a learned potential (OrbMol-v2) plus a model of solvation (14 atoms): 386 s on 16 vCPUs (AMD EPYC)."]}